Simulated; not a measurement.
{"formula": "BP", "space_group": "F-43m", "property": "the electronic and static permittivities, Born charges and optical vibrations at Γ", "method": {"name": "the dielectric response, starting from the crystal as relaxed in revPBE", "program": "our DFT code", "run_in": "revPBE", "as_run": ["Our DFT code calculated the response to a field and the vibrations at Γ by perturbation theory in revPBE, for the relaxed crystal. The k-mesh may be coarse for the vibrations. It wasn't refined further, since a small error in their forces would change the static permittivity by under 4%."], "by_quantity": ["birefringence: revPBE, of the electrons alone, at long wavelengths; in size", "refractive index: revPBE, of the electrons alone, at long wavelengths"], "in_general": "Perturbation theory gives the electronic permittivity and, except in most magnets, the Born charges. Where it can't take the ground state's functional, another stands in. Harmonic vibrations give the ions' part. Against measurements, r²SCAN's electronic permittivity was typically 5% off (HSE06's 2%), at worst 31% high or 66% low, and the top frequency 3%. Across 120 crystals, r²SCAN's static permittivity was typically 4% off below 20, and 21% above. Our DFT code gives the electrons' response and force constants. A repeat uses VASP. Our own scripts take slopes where runs give only forces or Berry phases, impose symmetry and sum rules, find the modes, and apply Gonze and Lee's formulas."}, "notes": ["Our DFT code calculated the response to a field and the vibrations at Γ by perturbation theory in revPBE, for the relaxed crystal. The k-mesh may be coarse for the vibrations. It wasn't refined further, since a small error in their forces would change the static permittivity by under 4%."], "structure": {"cell": {"a": 4.569}, "sites": [["B", "4a", 0, 0, 0], ["P", "4c", 0.25, 0.25, 0.25]], "relaxed_in": "revPBE", "starting_structure": "a measured one from the Crystallography Open Database"}, "values": {"electronic_permittivity": 9.15, "static_permittivity": 9.2, "refractive_index": 3.026, "birefringence": 0, "lowest_optical_vibration_at_Γ_in_cm⁻¹": 793, "highest_vibration_at_Γ_without_the_longitudinal_shift_in_cm⁻¹": 793, "highest_vibration_at_Γ_with_the_longitudinal_shift_in_cm⁻¹": 797}, "notes_on_the_results": {"notes": ["Electronic permittivity ε∞, with the ions held: 9.15. Well below the gap and above the vibrations, the mean gives a refractive index of 3.026.", "Born charges in e, as means over directions: B −0.43, P +0.43.", "Static permittivity, with the ions free and the cell held: 9.23. The ions' part comes from the vibration at 793 cm⁻¹, whose kinetic energy is 74% B and 26% P.", "Optical vibrations at Γ, without the longitudinal shift, in cm⁻¹: 793* (×3). Those marked * are infrared-active. With the field that a long polar wave brings, the highest frequency in any direction is 797 cm⁻¹."]}, "run_times": {"this_calculation": ["Our DFT code, revPBE DFPT Γ-point phonons, permittivity and Born charges with their ground state (2 atoms, 7×7×7 k-mesh, 8×8×8 k-mesh for the field's response in a reduced basis): 4 s on 4 vCPUs (Intel Xeon)."]}}